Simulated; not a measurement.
{"material": "amorphous Ta₀.₇Al₀.₃O₂.₂ on Si", "family": "amorphous insulators on silicon, germanium and other cubic channels", "design": {"channel": "Si", "host": "Ta", "guest": "Al", "share": 0.3, "nitrogen": 0}, "what": "one cell of amorphous Ta₀.₇Al₀.₃O₂.₂", "formula": "Al9Ta21O66", "method": "Quenched from the melt with the learned potential PET-MAD, which also gave the vibrations, and relaxed with its cell in r²SCAN (our DFT code). The gap with vibrations is from one snapshot, so its difference from the gap at rest is noisy. A gap is at Γ. It passes over one filled level for every 20 anions, and up to as many empty ones that are spread over fewer than ten atoms. The optical permittivity is from r²SCAN in VASP.", "check_against_measurements": {"summary": "This method failed its check, against internal photoemission from one group on 12 channels and photoemission from seven groups on silicon. Between channels, a change in the insulator's conduction edge over the channel's valence edge was 0.68 eV off (root mean square), where 0.5 was allowed and predicting no change gives 0.70. A change of insulator was 0.69 eV off for electrons, against 0.64, and 0.87 for holes, against 0.92. Without silica, both were about twice as far off as predicting no change. Against internal photoemission, the conduction edges of insulators other than silica lay 0.5 eV too low on silicon, on average, and 0.5 eV too high on germanium. Barriers for holes were 0.7 eV too high on average, and Al₂O₃'s and HfO₂'s on silicon 0.9 to 2.3 eV too high. Nine of the alloy channels weren't compared, SiGe among them. The channel's gap, which the barrier for electrons subtracts, is unchecked, as are the density, the permittivity and the bonds.", "properties": {}}, "caveats": ["By our own rule, a cell is partly crystallised if its cations' strongest Bragg peak is over half a perfect crystal's. Glassy ones have 0.15 to 0.4 of it, and some lie between.", "The hybrid's gaps of these glasses can miss those of real films by about 2 eV either way. Silica's is 9.9 eV against a measured 8.9 (Afanas'ev and Stesmans, 2000)."], "quench_ps": 13.8, "partly_crystallised": false, "density_g_cm3": 5.7, "optical_permittivity_zz": 3.198, "gap_ev": {"r2scan": 4.191, "hse06": 5.305, "dielectric_dependent_pbe0": 6.679, "dielectric_dependent_pbe0_with_vibrations": 6.33}, "cations": {"Al": {"anions_around": 4.222, "median_bond_angstrom": 1.776}, "Ta": {"anions_around": 5.476, "median_bond_angstrom": 1.95}}, "largest_force_left_ev_angstrom": 0.022, "structure_from_learned_potential": {"lattice_angstrom": [[11.369, 0.0, 0.0], [0.0, 11.369, 0.0], [0.0, 0.0, 11.369]], "sites_fractional": [["O", 0.2312, 0.9033, 0.3], ["Al", 0.2426, 0.0635, 0.272], ["O", 0.9532, 0.5704, 0.233], ["O", 0.0571, 0.0939, 0.9182], ["Ta", 0.8988, 0.0952, 0.8801], ["O", 0.0983, 0.0716, 0.3759], ["O", 0.3135, 0.8074, 0.0729], ["Ta", 0.5116, 0.4838, 0.6226], ["O", 0.6298, 0.5854, 0.0459], ["O", 0.1074, 0.6641, 0.3539], ["O", 0.8456, 0.0233, 0.5495], ["O", 0.1415, 0.8602, 0.8311], ["O", 0.2492, 0.7538, 0.5021], ["O", 0.6042, 0.0899, 0.1737], ["Al", 0.3422, 0.647, 0.4388], ["Ta", 0.7971, 0.8424, 0.2934], ["O", 0.9648, 0.5204, 0.008], ["O", 0.6164, 0.0344, 0.5216], ["Ta", 0.1083, 0.496, 0.3239], ["O", 0.7685, 0.8928, 0.1339], ["O", 0.27, 0.9906, 0.6126], ["O", 0.2645, 0.5093, 0.4139], ["Ta", 0.5923, 0.0598, 0.3646], ["Ta", 0.7086, 0.9837, 0.6594], ["Ta", 0.2198, 0.7656, 0.9411], ["O", 0.6389, 0.3962, 0.1685], ["O", 0.9599, 0.4704, 0.4261], ["O", 0.2464, 0.6131, 0.8943], ["O", 0.8779, 0.2448, 0.8202], ["O", 0.5755, 0.3569, 0.7022], ["O", 0.9892, 0.3522, 0.2166], ["O", 0.4796, 0.6472, 0.5185], ["Ta", 0.0177, 0.1938, 0.265], ["Al", 0.2383, 0.1376, 0.6403], ["O", 0.2968, 0.2605, 0.5677], ["Ta", 0.7351, 0.3029, 0.7417], ["O", 0.0782, 0.1429, 0.633], ["O", 0.8407, 0.9801, 0.7759], ["Ta", 0.196, 0.2157, 0.922], ["O", 0.0518, 0.8992, 0.5291], ["O", 0.6586, 0.5664, 0.6237], ["O", 0.5438, 0.2591, 0.0139], ["O", 0.5463, 0.8078, 0.1511], ["O", 0.145, 0.1408, 0.1775], ["Ta", 0.8166, 0.5482, 0.3377], ["O", 0.6925, 0.151, 0.7142], ["O", 0.5955, 0.7901, 0.916], ["O", 0.474, 0.9497, 0.3383], ["Ta", 0.5897, 0.4196, 0.0011], ["Ta", 0.1332, 0.8184, 0.4091], ["Ta", 0.4673, 0.1195, 0.0679], ["O", 0.7045, 0.3961, 0.887], ["O", 0.4486, 0.4676, 0.9386], ["O", 0.1594, 0.4935, 0.1687], ["O", 0.4747, 0.4045, 0.4821], ["Al", 0.8784, 0.3432, 0.4728], ["Ta", 0.5806, 0.3894, 0.3208], ["O", 0.0806, 0.3049, 0.9958], ["Al", 0.0496, 0.4163, 0.0875], ["O", 0.3282, 0.169, 0.3506], ["Ta", 0.0007, 0.0607, 0.518], ["Al", 0.3228, 0.4836, 0.8491], ["O", 0.248, 0.3485, 0.8394], ["O", 0.8931, 0.1202, 0.1967], ["Ta", 0.648, 0.6946, 0.5103], ["Al", 0.7595, 0.0544, 0.1459], ["O", 0.3821, 0.521, 0.7106], ["Al", 0.2514, 0.9451, 0.7568], ["Ta", 0.9429, 0.66, 0.0813], ["Ta", 0.667, 0.7419, 0.0502], ["O", 0.5904, 0.2268, 0.3684], ["O", 0.3775, 0.7109, 0.3026], ["O", 0.9555, 0.8424, 0.3233], ["O", 0.4234, 0.3743, 0.2768], ["Ta", 0.3989, 0.8462, 0.2169], ["O", 0.8276, 0.7231, 0.9852], ["O", 0.6591, 0.8018, 0.3789], ["Ta", 0.3169, 0.3191, 0.4137], ["O", 0.3199, 0.1973, 0.0244], ["O", 0.7469, 0.0075, 0.3189], ["O", 0.6385, 0.5556, 0.3584], ["O", 0.3537, 0.854, 0.8377], ["Al", 0.5002, 0.8948, 0.8582], ["O", 0.8171, 0.6586, 0.4555], ["O", 0.3623, 0.0234, 0.1665], ["O", 0.496, 0.0143, 0.9556], ["O", 0.7882, 0.0891, 0.9978], ["O", 0.8186, 0.3535, 0.6122], ["O", 0.7665, 0.386, 0.3726], ["O", 0.0792, 0.7422, 0.0421], ["O", 0.7856, 0.6855, 0.2086], ["O", 0.5722, 0.9522, 0.7402], ["O", 0.1548, 0.3295, 0.3658], ["O", 0.2528, 0.1059, 0.7969], ["O", 0.6955, 0.8133, 0.6097], ["O", 0.9413, 0.2107, 0.4301]]}, "structure_after_r2scan": {"lattice_angstrom": [[11.116, -0.301, 0.061], [-0.301, 11.306, 0.004], [0.061, 0.004, 11.828]], "sites_fractional": [["O", 0.2298, 0.901, 0.2996], ["Al", 0.2423, 0.061, 0.2744], ["O", 0.9534, 0.5681, 0.236], ["O", 0.0496, 0.1005, 0.9086], ["Ta", 0.8876, 0.1002, 0.8755], ["O", 0.0958, 0.0702, 0.376], ["O", 0.3169, 0.8089, 0.0718], ["Ta", 0.5091, 0.4788, 0.6164], ["O", 0.6241, 0.591, 0.0459], ["O", 0.1046, 0.6618, 0.3587], ["O", 0.8405, 0.0129, 0.546], ["O", 0.1397, 0.8559, 0.8425], ["O", 0.2546, 0.7581, 0.4975], ["O", 0.6066, 0.0869, 0.1716], ["Al", 0.3418, 0.6496, 0.4351], ["Ta", 0.7992, 0.8424, 0.289], ["O", 0.963, 0.5107, 0.0208], ["O", 0.6108, 0.0388, 0.5146], ["Ta", 0.111, 0.4933, 0.323], ["O", 0.7743, 0.894, 0.1339], ["O", 0.2701, 0.9854, 0.6255], ["O", 0.2632, 0.5079, 0.4161], ["Ta", 0.5951, 0.0588, 0.3603], ["Ta", 0.697, 0.9911, 0.6505], ["Ta", 0.2228, 0.7628, 0.9432], ["O", 0.6399, 0.4044, 0.1667], ["O", 0.9605, 0.4693, 0.4245], ["O", 0.2503, 0.6111, 0.895], ["O", 0.8668, 0.252, 0.8237], ["O", 0.5708, 0.3576, 0.6993], ["O", 0.9968, 0.355, 0.223], ["O", 0.4789, 0.6431, 0.5123], ["Ta", 0.0214, 0.1954, 0.2714], ["Al", 0.238, 0.1325, 0.6465], ["O", 0.2924, 0.2572, 0.5679], ["Ta", 0.7337, 0.3122, 0.7361], ["O", 0.0756, 0.1348, 0.6314], ["O", 0.8244, 0.991, 0.7693], ["Ta", 0.197, 0.2162, 0.9199], ["O", 0.0501, 0.8966, 0.5266], ["O", 0.6608, 0.5638, 0.6119], ["O", 0.5485, 0.2618, 0.0211], ["O", 0.5483, 0.8084, 0.152], ["O", 0.1486, 0.1426, 0.1867], ["Ta", 0.8195, 0.5502, 0.3436], ["O", 0.6877, 0.1604, 0.6989], ["O", 0.6035, 0.7999, 0.9208], ["O", 0.4732, 0.9448, 0.3338], ["Ta", 0.5918, 0.4249, 0.9981], ["Ta", 0.1335, 0.8164, 0.4119], ["Ta", 0.4702, 0.117, 0.0685], ["O", 0.7005, 0.4055, 0.8804], ["O", 0.449, 0.4623, 0.9352], ["O", 0.1676, 0.501, 0.1744], ["O", 0.4759, 0.396, 0.4805], ["Al", 0.8747, 0.3401, 0.4722], ["Ta", 0.5801, 0.39, 0.3127], ["O", 0.0964, 0.3046, 0.0101], ["Al", 0.0579, 0.4164, 0.0944], ["O", 0.3282, 0.163, 0.3598], ["Ta", 0.9995, 0.0563, 0.5152], ["Al", 0.3266, 0.4861, 0.8454], ["O", 0.2458, 0.349, 0.8346], ["O", 0.8941, 0.1282, 0.1941], ["Ta", 0.65, 0.6969, 0.5077], ["Al", 0.7613, 0.0545, 0.1429], ["O", 0.3867, 0.5225, 0.7107], ["Al", 0.2523, 0.9441, 0.7658], ["Ta", 0.9422, 0.6528, 0.0883], ["Ta", 0.6698, 0.7493, 0.0507], ["O", 0.5867, 0.2242, 0.3542], ["O", 0.3727, 0.709, 0.2995], ["O", 0.9587, 0.8469, 0.3232], ["O", 0.417, 0.3744, 0.2812], ["Ta", 0.3971, 0.8438, 0.2143], ["O", 0.8326, 0.7207, 0.9938], ["O", 0.6609, 0.7995, 0.3786], ["Ta", 0.3152, 0.3132, 0.4183], ["O", 0.3216, 0.185, 0.015], ["O", 0.7491, 0.0074, 0.3143], ["O", 0.6397, 0.5552, 0.355], ["O", 0.3556, 0.8553, 0.8445], ["Al", 0.5064, 0.8986, 0.8629], ["O", 0.8222, 0.6638, 0.4545], ["O", 0.3621, 0.0252, 0.1702], ["O", 0.5044, 0.0157, 0.9585], ["O", 0.7862, 0.0841, 0.9976], ["O", 0.8252, 0.3583, 0.6112], ["O", 0.7602, 0.3856, 0.3803], ["O", 0.0836, 0.7366, 0.0485], ["O", 0.7888, 0.6861, 0.2102], ["O", 0.5629, 0.9529, 0.7381], ["O", 0.1525, 0.324, 0.3654], ["O", 0.2529, 0.106, 0.7979], ["O", 0.6851, 0.8178, 0.606], ["O", 0.9368, 0.2076, 0.431]]}, "run_times": ["r²SCAN and HSE06 on the channel's crystal in our DFT code (8 atoms): 26 s on 16 vCPUs (Intel Xeon).", "melt, quench and vibrations of the glass with PET-MAD, 6 runs (96 atoms): 1,826 to 2,094 s each on 4 vCPUs (AMD EPYC).", "r²SCAN relaxation of the glass in our DFT code, 6 runs (96 atoms): 164 to 780 s each on 16 vCPUs (AMD EPYC).", "levels of the glass in our DFT code, once with HSE06 and twice with dielectric-dependent PBE0, 6 runs (96 atoms): 174 to 640 s each on 16 vCPUs (AMD EPYC, Intel Xeon).", "melt and quench of the insulator on the channel with PET-MAD, 10 runs (219 atoms): 446 to 1,293 s each on 16 vCPUs (AMD EPYC, Intel Xeon).", "r²SCAN relaxation of the stack in our DFT code, 10 runs (219 atoms): 100 to 221 s each on 16 vCPUs (AMD EPYC, Intel Xeon)."]}